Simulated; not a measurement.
{"formula": "Sc6Ag5Al", "space_group": "Cmmm", "property": "electric field gradients and quadrupole couplings", "method": {"name": "r²SCAN", "program": "dft", "known_error": "In our tests on 74 crystals, 83 quadrupole couplings of various elements lay typically 10% from the measured ones, and within 25% four times in five, though small ones can be far off."}, "notes": ["The gradients are for atoms at rest. Vzz is the tensor's principal value of largest size. A coupling is the size of eQVzz/h, for the isotope's tabulated quadrupole moment Q (Stone, IAEA, INDC(NDS)-0833, 2021). A site's number counts its element's sites in the structure's order."], "caution": "Some of these results are doubtful; see the notes after them.", "structure": {"cell": {"a": 4.818, "b": 14.49, "c": 6.843}, "sites": [["Sc", "4k", 0, 0, 0.2466], ["Sc", "8n", 0, 0.3325, 0.2514], ["Ag", "2b", 0.5, 0, 0], ["Ag", "4i", 0, 0.1684, 0], ["Ag", "4j", 0, 0.1586, 0.5], ["Al", "2c", 0.5, 0, 0.5]], "relaxed_in": "r²SCAN", "starting_structure": "a guess, made by putting other elements into a known structure and scaling its cell"}, "values": {"sites": {"Sc1": {"Vzz_1e21_V_per_m2": -0.26, "asymmetry": 0.95, "isotope": "45Sc", "quadrupole_coupling_size_MHz": 1.37, "highest_NQR_line_MHz": 0.265}, "Sc2": {"Vzz_1e21_V_per_m2": 0.73, "asymmetry": 0.48, "isotope": "45Sc", "quadrupole_coupling_size_MHz": 3.89, "highest_NQR_line_MHz": 0.813}, "Ag1": {"Vzz_1e21_V_per_m2": 1.9, "asymmetry": 0.89}, "Ag2": {"Vzz_1e21_V_per_m2": -0.38, "asymmetry": 0.82}, "Ag3": {"Vzz_1e21_V_per_m2": -0.75, "asymmetry": 0.14}, "Al": {"Vzz_1e21_V_per_m2": 0.3, "asymmetry": 0.18, "Vzz_axis": "along a", "isotope": "27Al", "quadrupole_coupling_size_MHz": 1.05, "highest_NQR_line_MHz": 0.313}}}, "ground_state": {"method": "r²SCAN", "program": "dft", "energy_above_hull_meV_per_atom": 0, "magnetic_order": "none"}, "notes_on_the_results": {"notes": ["At Al, a coarser mesh of k-points changes the gradient by 6%.", "By Löwdin's projections, Al's p orbital along the axis of Vzz holds 1.02 electrons, and the two across it 1.03 each on average. These counts move charge from anions to cations, so they compare only between sites with like neighbours, and to about 0.03 electron. In our tests an imbalance of under 0.2 electron followed the gradient poorly.", "At Sc1, Sc2, Ag1, Ag2 and Ag3, a coarser mesh of k-points may change the gradient by up to a quarter, or by 0.04 × 10²¹ V/m² where it is small.", "Where the asymmetry is near 1, Vzz's sign and axis say little."]}, "run_times": {"this_property": ["r²SCAN single point with electric field gradients, 2 runs (12 atoms): 12 s (420 k-points) and 26 s (900 k-points) on 16 vCPUs.", "r²SCAN single point (12 atoms, 420 k-points): 17 s on 16 vCPUs (Intel Xeon).", "Together these used 15 vCPU-minutes."]}}